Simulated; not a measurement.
{"formula": "Gd3Pd7P4", "space_group": "C2/m", "property": "Bader charges", "method": {"name": "r²SCAN, with Bader's analysis of the density", "program": "our DFT code", "known_error": "In our tests on over 100 crystals, our DFT code's and VASP's mean charges of an element differed by 0.01 e in the median, and by about 0.3 e at most, in perchlorates, where our DFT code's match a calculation with all the electrons."}, "notes": ["Sites are numbered by element in the order of the structure's list, and are given only where an element's atoms differ by 0.05 e or more.", "A Bader charge is not an oxidation state: in a salt it's usually smaller, and in an alloy it also counts how the atoms share the space.", "Our own script averages the atoms' charges, and gives any maximum of the density on a bond between two like atoms of a non-metal or metalloid to those atoms.", "Electrons between the atoms, as in an electride, count as an atom's unless the density has a maximum there.", "The remaining notes are on the crystal's structure and ground state.", "r²SCAN can choose the wrong magnetic order in a metal."], "caution": "The crystal's structure or ground state is in some doubt; see the notes after the results.", "values": {"mean_charges_e": {"Gd": 1.67, "Pd": -0.32, "P": -0.69}, "charges_of_unlike_sites_e": {"Pd1": -0.44, "Pd2": -0.33, "Pd3": -0.3, "Pd4": -0.29, "P1": -0.55, "P2": -0.82}, "mean_basin_volumes_Å3": {"Gd": 16.0, "Pd": 17.1, "P": 17.1}}, "structure": {"cell": {"a": 15.413, "b": 4.008, "c": 9.419, "beta": 125.78}, "sites": [["Gd", "2a", 0, 0, 0], ["Gd", "4i", 0.3194, 0, 0.3231], ["Pd", "2c", 0, 0, 0.5], ["Pd", "4i", 0.1669, 0, 0.4191], ["Pd", "4i", 0.3046, 0, 0.9704], ["Pd", "4i", 0.4906, 0, 0.7166], ["P", "4i", 0.1055, 0, 0.8191], ["P", "4i", 0.341, 0, 0.7459]], "relaxed_in": "r²SCAN", "starting_structure": "a calculated one from the Materials Project"}, "ground_state": {"method": "r²SCAN", "program": "our DFT code", "energy_above_hull_meV_per_atom": 10, "magnetic_order": "antiferromagnetic", "kind_of_order_is_decided_in_this_method": false}, "notes_on_the_results": {"notes": ["The remaining notes are on the crystal's structure and ground state.", "The magnetic order is undecided, since the lowest states are too close to rank with confidence."]}, "run_times": {"this_property": ["Our DFT code, r²SCAN single point with Bader charges (28 atoms, 192 k-points, spin-polarised): 3.5 min on 16 vCPUs (AMD EPYC)."]}}